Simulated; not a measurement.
{"formula": "CsMnBi", "space_group": "P4/nmm", "property": "dielectric response", "method": {"name": "r²SCAN+rVV10 finite displacements for the vibrations and the Born charges, by forces and Berry phases, and PBEsol+U (U = 3.9 eV on Mn) perturbation theory for the electronic permittivity, at 0 K, in its magnetic order", "program": "dft", "known_error": "In our tests on magnetic insulators, nearly all with a U, PBEsol's electronic permittivity on its own structures was typically 17% above the measured one (17 crystals, whose mean errors ran from 5 to 40%), and in CrN, where it stood in as it does here, both permittivities were about 35% above those of one measured film."}, "notes": ["The indices and the reflectance, at normal incidence, hold well below the gap and above the vibrations, and the polarisability is by Clausius and Mossotti's relation. A single permittivity is a mean over directions, and the single index and the reflectance follow from the mean electronic permittivity. The principal indices are listed lowest first, and the birefringence is their spread.", "Tensors have x along a and y in the plane of a and b, and a Born tensor is that of the atom at its site's listed position, with a row for each direction of the field.", "The listed frequencies are harmonic, at Γ and transverse, with each degenerate set given once. Stability away from Γ wasn't calculated.", "The remaining notes are on the crystal's structure and ground state.", "The ground state's two gaps alone don't show whether spin–orbit coupling has inverted the bands.", "Without spin–orbit coupling, the gap in r²SCAN+rVV10 of a compound of Pb, Bi or Po can be far wider than the real one, as it is in PbTe and Bi₂Te₃.", "With spin–orbit coupling a gap in r²SCAN+rVV10 is usually too narrow, unless the bands are inverted, so it needn't be nearer the real one than the gap without.", "r²SCAN+rVV10 can choose the wrong magnetic order, or give one to a crystal that really has none."], "caution": "Some of these results are doubtful; see the notes after them.", "structure": {"origin_choice": 2, "cell": {"a": 4.841, "c": 9}, "sites": [["Cs", "2c", 0.25, 0.25, 0.3549], ["Mn", "2a", 0.75, 0.25, 0], ["Bi", "2c", 0.25, 0.25, 0.825]], "relaxed_in": "r²SCAN+rVV10", "starting_structure": "a calculated one from the Materials Project"}, "values": {"static_permittivity": 12.8, "electronic_permittivity": 9.94, "ionic_permittivity": 2.85, "refractive_index": 3.15, "principal_refractive_indices": [2.66, 3.372, 3.372], "birefringence": 0.712, "reflectance_below_the_gap": 0.269, "electronic_polarisability_Å3_per_formula_unit": 18.8, "static_permittivity_tensor": [[14.5, 0, 0], [0, 14.5, 0], [0, 0, 9.38]], "electronic_permittivity_tensor": [[11.4, 0, 0], [0, 11.4, 0], [0, 0, 7.08]], "born_charges_e": [{"site": "Cs", "mean": 1.14, "tensor": [[1.06, 0, 0], [0, 1.06, 0], [0, 0, 1.29]]}, {"site": "Mn", "mean": 1.28, "tensor": [[1.79, 0, 0], [0, 1.79, 0], [0, 0, 0.27]]}, {"site": "Bi", "mean": -2.42, "tensor": [[-2.85, 0, 0], [0, -2.85, 0], [0, 0, -1.56]]}], "infrared_active_frequencies_cm-1": [66, 68, 147, 173], "permittivity_that_each_adds": [0.74, 0.72, 1.37, 0.02], "other_optical_frequencies_cm-1": [44, 64, 68, 87, 139, 143], "highest_polar_longitudinal_frequency_cm-1": 173}, "ground_state": {"method": "r²SCAN+rVV10", "program": "dft", "energy_above_hull_meV_per_atom": 0, "magnetic_order": "antiferromagnetic"}, "notes_on_the_results": {"notes": ["Perturbation theory here doesn't take r²SCAN with spin, so the electronic permittivity is PBEsol+U's, on the same structure. HSE06 gave no electronic permittivity. The response to a field didn't converge with the k-points of our usual mesh, and no finer one was run. So PBEsol stood in for HSE06, with a U of 3.9 eV on Mn. In our tests PBEsol+U's value was 8 to 34% above HSE06's in seven magnets, and 81% in one with a narrow gap, so it doesn't compare well with another crystal's in HSE06.", "Of the 2.85 that the ions add to the mean permittivity, 1.37 comes from the vibration at 147 cm⁻¹ (kinetic energy 78% Mn and 22% Bi), 0.74 from that at 66 cm⁻¹ (66% Cs and 31% Bi) and 0.72 from that at 68 cm⁻¹ (66% Cs and 25% Bi). The polar vibrations' mean frequency, weighted by what each adds and taken over inverse squares, is 86 cm⁻¹.", "The lowest optical vibration's kinetic energy is 53% Bi and 38% Cs, and the highest one's 83% Mn and 16% Bi.", "Spin–orbit coupling may invert the bands, and these values, which leave it out, could then be far off.", "With so narrow a gap the electronic permittivity can be far off.", "Whether it has a gap depends on its magnetic state, since it is a metal in at least one other that was tried.", "The structure's symmetry forbids piezoelectricity.", "For comparison, the crystal was relaxed again and calculated wholly in PBEsol, with a U of 3.9 eV on Mn, without dispersion forces. Its volume there is 2.7% larger. Its gap on the k-mesh is then 0.56 eV. That gives a mean electronic permittivity of 9.93 and a static one of 13.5, with the lowest vibration at 44 cm⁻¹. That relaxation, and any run in PBEsol with phonons or Berry phases, count in this record's times, but not in its values.", "A separate calculation in HSE06, on the structure that is given, and free to go on to a finer k-mesh, gave a mean electronic permittivity of 8.20."]}, "run_times": {"this_property": ["r²SCAN+rVV10 finite-difference Γ-point phonons with their ground state (12 atoms, 50 k-points, spin-polarised): 46 s on 16 vCPUs (AMD EPYC).", "r²SCAN+rVV10 single point with Berry-phase polarisation, 9 runs (12 atoms, 192 k-points, spin-polarised): 10 to 35 s each on 16 vCPUs (AMD EPYC), summing to 3.4 min.", "HSE06 single point (12 atoms, 32 k-points, spin-polarised): 37 s on 16 vCPUs (AMD EPYC).", "HSE06 DFPT permittivity and Born charges with their ground state (12 atoms, 32 k-points, spin-polarised): 14 min on 32 vCPUs (AMD EPYC).", "PBEsol+U single point, 3 runs (12 atoms, spin-polarised): from 8 s (32 k-points) to 13 s (128 k-points) on 4 vCPUs (AMD EPYC), summing to 33 s.", "PBEsol+U single point with band energies, 2 runs (12 atoms, bands at 40 k-points, spin-polarised): 7 s (98 k-points) and 8 s (128 k-points) on 16 vCPUs (AMD EPYC).", "PBEsol+U single point with band energies, 2 runs (12 atoms, bands at 3 k-points, spin-polarised): 11 s (128 k-points) and 11 s (98 k-points) on 4 vCPUs (AMD EPYC).", "PBEsol+U DFPT permittivity and Born charges with their ground state (12 atoms, 128 k-points, further k-points of its own for the field's response, spin-polarised): 76 s on 16 vCPUs (AMD EPYC).", "PBEsol+U relaxation (12 atoms, 50 k-points, spin-polarised, 6 steps): 19 s on 4 vCPUs (AMD EPYC).", "PBEsol+U relaxation (12 atoms, 98 k-points, spin-polarised, 2 steps): 6 s on 16 vCPUs (AMD EPYC).", "PBEsol+U DFPT Γ-point phonons, permittivity and Born charges with their ground state (12 atoms, 98 k-points, further k-points of its own for the field's response, spin-polarised): 1.8 min on 16 vCPUs (AMD EPYC).", "Together these used 9.9 vCPU-hours."]}}